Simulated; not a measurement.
{"material": "MgRh on AlGaN₂(000-1)", "family": "contacts to nitride semiconductors", "design": {"semiconductor": "AlGaN2", "face": "(000-1)", "contact": "MgRh"}, "name": "MgRh on AlGaN₂(000-1)", "semiconductor": "AlGaN2", "semiconductor_face": "(000-1)", "contact": "MgRh", "contact_structure": "relaxed from COD 1539836", "contact_space_group": "Pm-3m", "spin": "none, so any magnetic order is left out", "terminating_element": null, "segregated_element": null, "method": "Periodic cells of alternating semiconductor and contact, each with two interfaces and its own orientation of the contact, which takes the strain. The learned potential PET-MAD chose each cell's endings and arrangement. Our DFT code then relaxed all but the semiconductor's middle in r²SCAN (PAW, 480 eV). A barrier joins r²SCAN's Fermi level to the bulk's HSE06 band edges through the electrostatic potential in that middle, with spin–orbit coupling in the valence edge. It is the named face's, and the interface energy is the mean of that face's and the opposite one's. The interface energy is against the bulk semiconductor and the strained contact, whose strain energy is the learned potential's, at the chemical potentials given, which are in the middle of any range that is left free, and against the pure element for any added atoms. That with no reservoir has each cell at the potentials that favour it least, of those that the two crystals allow with the difference between the two mixed elements held as given. A relaxation has settled once its forces are under 0.12 eV/Å and the next step promises under 0.03 eV, or once they are under 0.35 eV/Å and two steps have gained under 0.03 eV.", "check_against_measurements": {"summary": "This method failed its comparison with measurements on such contacts. Against published electron barriers of 13 contacts on GaN and AlN, it was 1.16 eV off (root mean square), though studies of n-type and p-type layers differ by more than that among themselves. Within one study, the difference between two contacts was 1.00 eV off, which is worse than the 0.42 eV of predicting none. AlGaN₂, BN, most compounds and interface energies are unchecked. That comparison came before the search was made to favour stoichiometric faces, and a rerun of most of its cases was still worse than predicting none. The calculated gaps of GaN and AlN are 3.15 and 5.61 eV, against a measured 3.43 (Liu et al., MRS Proceedings) and 6.02 (Physical Review B 82, 075208, 2010). So these values are this method's, and aren't known to be a real contact's.", "properties": {}}, "notes": ["across this face the ordered alloy is a stack of pure planes, and each face is tried with only three of its four endings, so which parent compound's layer the contact meets, and a surplus of up to a plane, needn't be a preference", "on this polar face the barrier is rough, as the potential's slope in the semiconductor's middle is followed in a straight line to the face", "every interface is clean and at 0 K; the search lets the outer 3 to 4 Å of each crystal mix, which for a reactive metal can take up most or all of the contact, as that may be only 11 Å thick", "the search is short and can miss the lowest arrangement, and the barriers have no image lowering or band bending", "the k-mesh is shifted to leave out the zone's centre, so states at a band's very edge aren't sampled; a negative barrier means that the Fermi level lies in the band, and its size is rough", "VASP supplied the band edges' small steps from the k-mesh to the true extrema, and the spin–orbit shift", "the two mixed elements' chemical potentials differ as the energies of formation of AlN and GaN do, or as nearly as the contact allows", "in choosing the cells, any more or less N than a stoichiometric face has was priced at whichever end of the semiconductor's range of chemical potentials favours it least", "AlGaN₂ is an ordered crystal, which stands for the alloy with equal parts", "the search could add or remove outer atoms, so the element that meets the contact needn't be the one that usually ends this face"], "caution": "Some of these results are doubtful; see the notes after them.", "electron_barrier_eV": 2.43, "hole_barrier_eV": 1.75, "hse06_band_gap_eV": 4.18, "interface_energy_J_per_m2": 1.9, "interface_energy_with_no_reservoir_J_per_m2": 2.26, "values_are": "means over the cells", "cells_without_a_result": 0, "barrier_standard_error_eV": 0.36, "barrier_standard_error_is": "from these cells' scatter", "chemical_potentials_against_the_elements_eV": {"Al": -2.6, "Ga": -0.65, "N": -0.65, "Mg": -0.47, "Rh": -0.47}, "cells": [{"contact_face": "(111)", "contact_strains_percent": [-4.8, -4.8], "area_angstrom2": 60.0, "formula": "Al34Ga30Mg29N63Rh24", "electron_barrier_eV": 2.79, "hole_barrier_eV": 1.39, "interface_energy_J_per_m2": 1.83, "rough_electron_barrier_at_the_opposite_face_eV": 1.59, "k_mesh": [4, 4, 1], "largest_force_eV_per_angstrom": 0.109, "relaxation_settled": true, "thickest_mixed_layer_angstrom": 2.2, "contact_atoms": 53, "contact_atoms_over_3.6_angstrom_from_the_semiconductors": 32, "structure_from_the_learned_potential": {"lattice_angstrom": [[6.291, 5.448, 0.0], [-7.864, 2.724, 0.0], [0.13, -1.941, 36.632]], "species": ["Rh", "Rh", "Rh", "Rh", "Mg", "Mg", "Mg", "Mg", "Rh", "Rh", "Rh", "Ga", "Rh", "Mg", "Mg", "Mg", "Mg", "Al", "Al", "N", "Al", "N", "N", "N", "N", "N", "N", "Al", "Al", "Al", "Ga", "Ga", "Ga", "Ga", "N", "N", "N", "N", "N", "N", "N", "Ga", "Ga", "Ga", "Al", "Al", "Al", "Al", "Al", "Al", "Al", "N", "N", "N", "N", "N", "N", "N", "Ga", "Ga", "Ga", "Ga", "Ga", "Ga", "Ga", "N", "N", "N", "N", "N", "N", "N", "Al", "Al", "Al", "Al", "Al", "Al", "Al", "N", "N", "N", "N", "N", "N", "N", "Ga", "Ga", "Ga", "Ga", "Ga", "Ga", "Ga", "N", "N", "N", "N", "N", "N", "N", "Al", "Al", "Al", "Al", "Al", "Al", "Al", "N", "N", "N", "N", "N", "N", "N", "Ga", "Ga", "Ga", "Ga", "Ga", "Ga", "Ga", "N", "N", "N", "N", "N", "N", "N", "Al", "Al", "Al", "Al", "Al", "Al", "Al", "N", "N", "N", "N", "N", "N", "N", "Mg", "Mg", "Ga", "Mg", "Mg", "Mg", "Rh", "Rh", "Rh", "Rh", "Mg", "Mg", "Mg", "Mg", "Rh", "Rh", "Rh", "Rh", "Mg", "Mg", "Mg", "Mg", "Rh", "Rh", "Rh", "Rh", "Mg", "Mg", "Mg", "Mg", "Rh", "Rh", "Rh", "Rh", "Mg", "Mg", "Mg", "Mg"], "cartesian_positions_angstrom": [[0.048, 7.356, -15.362], [-3.089, 4.625, -15.352], [0.813, 3.273, -15.341], [3.984, 6.021, -15.33], [-1.54, 2.842, -14.477], [-5.395, 4.316, -14.347], [-2.46, 6.869, -14.348], [1.71, 5.432, -14.318], [0.112, 0.965, -13.596], [-0.729, 5.217, -13.389], [-3.968, 2.309, -13.41], [0.039, 7.408, -12.875], [3.178, 3.707, -12.536], [-2.161, 0.715, -12.632], [0.598, 3.286, -12.653], [-3.026, 4.441, -12.665], [-7.828, 2.768, -10.64], [-0.093, 5.441, -10.634], [-4.658, 2.675, -10.618], [-3.137, 3.702, -9.997], [3.015, 5.335, -10.391], [3.146, 3.67, -9.599], [0.065, 3.574, -10.039], [-1.745, 0.949, -10.029], [1.491, 6.324, -9.956], [-6.121, 3.652, -9.929], [-1.575, 6.285, -9.886], [-1.588, 2.749, -10.402], [1.774, 2.708, -10.363], [-3.214, 5.599, -10.307], [-1.585, 0.895, -7.988], [1.552, 6.357, -7.962], [-6.271, 3.616, -7.983], [-1.556, 6.353, -7.952], [-1.568, 2.722, -7.344], [1.543, 2.692, -7.251], [-3.112, 5.434, -7.24], [3.137, 5.499, -7.251], [-0.003, 0.008, -7.326], [-4.713, 2.716, -7.293], [0.006, 5.435, -7.288], [0.02, 3.633, -7.945], [-3.159, 3.642, -7.933], [3.144, 3.641, -7.699], [-4.719, 2.722, -5.383], [-3.125, 5.438, -5.35], [-1.57, 2.721, -5.402], [0.003, 5.446, -5.379], [0.001, 0.002, -5.402], [1.555, 2.709, -5.356], [3.145, 5.474, -5.356], [-6.292, 3.621, -4.815], [3.144, 3.633, -4.829], [-3.142, 3.619, -4.819], [-1.564, 6.362, -4.816], [-1.563, 0.914, -4.822], [-0.01, 3.631, -4.818], [1.566, 6.359, -4.809], [-6.291, 3.632, -2.846], [3.145, 3.632, -2.846], [-3.145, 3.632, -2.846], [-1.573, 6.356, -2.846], [-1.573, 0.908, -2.846], [0.0, 3.632, -2.846], [1.573, 6.356, -2.846], [-4.718, 2.724, -2.178], [-3.145, 5.448, -2.178], [-1.573, 2.724, -2.178], [0.0, 5.448, -2.178], [0.0, 0.0, -2.178], [1.573, 2.724, -2.178], [3.145, 5.448, -2.178], [-4.718, 2.724, -0.286], [-3.145, 5.448, -0.286], [-1.573, 2.724, -0.286], [0.0, 5.448, -0.286], [0.0, 0.0, -0.286], [1.573, 2.724, -0.286], [3.145, 5.448, -0.286], [-6.291, 3.632, 0.286], [3.145, 3.632, 0.286], [-3.145, 3.632, 0.286], [-1.573, 6.356, 0.286], [-1.573, 0.908, 0.286], [0.0, 3.632, 0.286], [1.573, 6.356, 0.286], [-6.291, 3.632, 2.252], [3.145, 3.632, 2.252], [-3.145, 3.632, 2.252], [-1.573, 6.356, 2.252], [-1.573, 0.908, 2.252], [0.0, 3.632, 2.252], [1.573, 6.356, 2.252], [-4.718, 2.724, 2.919], [-3.145, 5.448, 2.919], [-1.573, 2.724, 2.919], [0.0, 5.448, 2.919], [0.0, 0.0, 2.919], [1.573, 2.724, 2.919], [3.145, 5.448, 2.919], [-4.716, 2.725, 4.817], [-3.144, 5.448, 4.818], [-1.574, 2.725, 4.81], [0.0, 5.449, 4.822], [0.004, 0.001, 4.814], [1.575, 2.723, 4.813], [3.145, 5.447, 4.813], [-6.29, 3.635, 5.392], [3.143, 3.631, 5.39], [-3.144, 3.63, 5.392], [-1.576, 6.36, 5.385], [-1.573, 0.909, 5.377], [-0.0, 3.624, 5.382], [1.578, 6.358, 5.384], [-1.569, 0.914, 7.333], [-0.001, 3.613, 7.342], [1.585, 6.363, 7.352], [3.148, 3.629, 7.36], [-6.291, 3.644, 7.365], [-1.585, 6.367, 7.355], [-3.15, 3.624, 7.365], [0.0, 5.437, 7.941], [3.165, 5.451, 8.006], [-0.009, 0.021, 8.011], [-3.148, 5.438, 8.008], [-4.73, 2.727, 8.021], [-1.572, 2.713, 8.032], [1.574, 2.737, 8.044], [-0.001, 5.46, 9.801], [3.189, 5.439, 9.902], [-0.016, 0.042, 9.916], [-3.126, 5.414, 9.915], [-4.751, 2.726, 9.937], [-1.607, 2.697, 9.939], [1.618, 2.741, 9.955], [-1.55, 6.366, 10.366], [1.561, 6.326, 10.396], [-0.02, 3.657, 10.474], [-3.167, 3.603, 10.498], [-6.311, 3.653, 10.53], [3.193, 3.641, 10.524], [-1.576, 0.909, 10.61], [-1.031, 6.66, 12.251], [1.813, 5.854, 12.306], [-0.273, 3.773, 12.384], [-3.143, 3.106, 12.518], [3.833, 3.739, 12.533], [1.304, 1.306, 12.579], [-1.49, 0.906, 12.893], [-1.986, 4.972, 13.985], [1.595, 3.691, 14.015], [-5.379, 2.128, 14.088], [-4.525, 4.532, 14.749], [2.808, 5.91, 14.829], [-1.611, 7.455, 14.799], [-0.729, 2.85, 14.803], [0.187, 5.443, 15.519], [1.038, 1.346, 15.726], [4.082, 3.983, 15.749], [-3.031, 2.747, 15.731], [-5.346, 2.203, 16.738], [-1.4, 0.881, 16.729], [-2.129, 4.969, 16.692], [1.71, 3.641, 16.71], [-4.539, 4.518, 17.571], [-0.615, 3.136, 17.583], [-1.409, 7.244, 17.579], [2.547, 5.874, 17.593], [0.174, 5.42, 18.477], [4.103, 4.046, 18.521], [-2.979, 2.705, 18.507], [0.974, 1.337, 18.512], [-5.327, 2.24, 19.473], [-1.4, 0.884, 19.432], [-2.178, 4.958, 19.459], [1.744, 3.61, 19.468], [-0.605, 3.159, 20.367], [-4.545, 4.521, 20.333], [2.525, 5.868, 20.368], [-1.395, 7.227, 20.324]]}, "structure_relaxed_in_r2scan": {"lattice_angstrom": [[6.291, 5.448, 0.0], [-7.864, 2.724, 0.0], [0.18, -1.926, 36.628]], "species": ["Rh", "Rh", "Rh", "Rh", "Mg", "Mg", "Mg", "Mg", "Rh", "Rh", "Rh", "Ga", "Rh", "Mg", "Mg", "Mg", "Mg", "Al", "Al", "N", "Al", "N", "N", "N", "N", "N", "N", "Al", "Al", "Al", "Ga", "Ga", "Ga", "Ga", "N", "N", "N", "N", "N", "N", "N", "Ga", "Ga", "Ga", "Al", "Al", "Al", "Al", "Al", "Al", "Al", "N", "N", "N", "N", "N", "N", "N", "Ga", "Ga", "Ga", "Ga", "Ga", "Ga", "Ga", "N", "N", "N", "N", "N", "N", "N", "Al", "Al", "Al", "Al", "Al", "Al", "Al", "N", "N", "N", "N", "N", "N", "N", "Ga", "Ga", "Ga", "Ga", "Ga", "Ga", "Ga", "N", "N", "N", "N", "N", "N", "N", "Al", "Al", "Al", "Al", "Al", "Al", "Al", "N", "N", "N", "N", "N", "N", "N", "Ga", "Ga", "Ga", "Ga", "Ga", "Ga", "Ga", "N", "N", "N", "N", "N", "N", "N", "Al", "Al", "Al", "Al", "Al", "Al", "Al", "N", "N", "N", "N", "N", "N", "N", "Mg", "Mg", "Ga", "Mg", "Mg", "Mg", "Rh", "Rh", "Rh", "Rh", "Mg", "Mg", "Mg", "Mg", "Rh", "Rh", "Rh", "Rh", "Mg", "Mg", "Mg", "Mg", "Rh", "Rh", "Rh", "Rh", "Mg", "Mg", "Mg", "Mg", "Rh", "Rh", "Rh", "Rh", "Mg", "Mg", "Mg", "Mg"], "cartesian_positions_angstrom": [[0.027, 7.353, -15.365], [-3.098, 4.623, -15.371], [0.798, 3.25, -15.34], [3.96, 6.01, -15.327], [-1.558, 2.838, -14.484], [-5.388, 4.277, -14.359], [-2.453, 6.864, -14.37], [1.663, 5.438, -14.336], [0.117, 0.966, -13.627], [-0.759, 5.196, -13.363], [-3.96, 2.278, -13.382], [0.041, 7.383, -12.848], [3.156, 3.729, -12.662], [-2.132, 0.704, -12.617], [0.6, 3.279, -12.647], [-3.061, 4.439, -12.666], [-7.822, 2.764, -10.599], [-0.093, 5.442, -10.631], [-4.653, 2.674, -10.62], [-3.139, 3.705, -9.984], [3.014, 5.324, -10.401], [3.153, 3.68, -9.576], [0.068, 3.578, -10.02], [-1.742, 0.953, -10.03], [1.493, 6.322, -9.956], [-6.112, 3.666, -9.938], [-1.58, 6.281, -9.884], [-1.586, 2.758, -10.378], [1.793, 2.728, -10.366], [-3.226, 5.61, -10.315], [-1.591, 0.895, -7.996], [1.552, 6.357, -7.974], [-6.266, 3.623, -7.993], [-1.558, 6.348, -7.956], [-1.568, 2.727, -7.348], [1.542, 2.695, -7.243], [-3.112, 5.432, -7.228], [3.137, 5.505, -7.241], [-0.002, 0.01, -7.33], [-4.711, 2.717, -7.292], [0.009, 5.435, -7.284], [0.027, 3.635, -7.959], [-3.162, 3.649, -7.947], [3.146, 3.645, -7.702], [-4.718, 2.722, -5.388], [-3.126, 5.438, -5.349], [-1.57, 2.723, -5.41], [0.004, 5.446, -5.383], [0.001, 0.004, -5.408], [1.554, 2.71, -5.357], [3.145, 5.477, -5.356], [-6.291, 3.622, -4.813], [3.144, 3.635, -4.821], [-3.141, 3.62, -4.815], [-1.564, 6.365, -4.814], [-1.561, 0.917, -4.819], [-0.01, 3.633, -4.814], [1.566, 6.36, -4.805], [-6.291, 3.632, -2.846], [3.145, 3.632, -2.846], [-3.145, 3.632, -2.846], [-1.573, 6.356, -2.846], [-1.573, 0.908, -2.846], [0.0, 3.632, -2.846], [1.573, 6.356, -2.846], [-4.718, 2.724, -2.178], [-3.145, 5.448, -2.178], [-1.573, 2.724, -2.178], [0.0, 5.448, -2.178], [0.0, 0.0, -2.178], [1.573, 2.724, -2.178], [3.145, 5.448, -2.178], [-4.718, 2.724, -0.286], [-3.145, 5.448, -0.286], [-1.573, 2.724, -0.286], [0.0, 5.448, -0.286], [0.0, 0.0, -0.286], [1.573, 2.724, -0.286], [3.145, 5.448, -0.286], [-6.291, 3.632, 0.286], [3.145, 3.632, 0.286], [-3.145, 3.632, 0.286], [-1.573, 6.356, 0.286], [-1.573, 0.908, 0.286], [0.0, 3.632, 0.286], [1.573, 6.356, 0.286], [-6.291, 3.632, 2.252], [3.145, 3.632, 2.252], [-3.145, 3.632, 2.252], [-1.573, 6.356, 2.252], [-1.573, 0.908, 2.252], [0.0, 3.632, 2.252], [1.573, 6.356, 2.252], [-4.718, 2.724, 2.919], [-3.145, 5.448, 2.919], [-1.573, 2.724, 2.919], [0.0, 5.448, 2.919], [0.0, 0.0, 2.919], [1.573, 2.724, 2.919], [3.145, 5.448, 2.919], [-4.721, 2.725, 4.818], [-3.149, 5.448, 4.819], [-1.578, 2.724, 4.812], [-0.004, 5.449, 4.823], [-0.001, 0.002, 4.815], [1.57, 2.723, 4.814], [3.141, 5.447, 4.814], [-6.294, 3.635, 5.391], [3.139, 3.631, 5.388], [-3.148, 3.63, 5.39], [-1.58, 6.361, 5.384], [-1.577, 0.91, 5.376], [-0.004, 3.624, 5.382], [1.573, 6.358, 5.382], [-1.577, 0.914, 7.332], [-0.008, 3.611, 7.344], [1.575, 6.363, 7.348], [3.139, 3.627, 7.357], [-6.298, 3.643, 7.363], [-1.594, 6.367, 7.354], [-3.16, 3.625, 7.363], [-0.009, 5.437, 7.941], [3.154, 5.449, 8.0], [-0.016, 0.02, 8.008], [-3.157, 5.438, 8.008], [-4.739, 2.725, 8.02], [-1.582, 2.715, 8.025], [1.568, 2.734, 8.045], [-0.015, 5.455, 9.802], [3.174, 5.438, 9.89], [-0.03, 0.041, 9.912], [-3.14, 5.416, 9.915], [-4.76, 2.725, 9.937], [-1.622, 2.699, 9.93], [1.608, 2.733, 9.957], [-1.566, 6.367, 10.372], [1.544, 6.324, 10.407], [-0.032, 3.652, 10.47], [-3.178, 3.605, 10.502], [-6.324, 3.643, 10.543], [3.179, 3.646, 10.536], [-1.592, 0.912, 10.583], [-0.947, 6.686, 12.222], [1.86, 5.798, 12.295], [-0.292, 3.745, 12.376], [-3.163, 3.091, 12.511], [3.892, 3.741, 12.524], [1.292, 1.319, 12.582], [-1.513, 0.925, 12.852], [-1.959, 4.97, 13.935], [1.602, 3.688, 13.985], [-5.379, 2.117, 14.07], [-4.523, 4.536, 14.725], [2.807, 5.911, 14.823], [-1.608, 7.448, 14.77], [-0.709, 2.867, 14.809], [0.217, 5.459, 15.586], [1.047, 1.33, 15.684], [4.087, 3.98, 15.695], [-3.027, 2.759, 15.68], [-5.324, 2.224, 16.745], [-1.394, 0.881, 16.71], [-2.126, 4.97, 16.673], [1.731, 3.625, 16.704], [-4.52, 4.527, 17.585], [-0.596, 3.137, 17.561], [-1.396, 7.24, 17.551], [2.554, 5.872, 17.584], [0.191, 5.42, 18.472], [4.123, 4.054, 18.508], [-2.96, 2.708, 18.487], [0.993, 1.336, 18.5], [-5.303, 2.245, 19.482], [-1.382, 0.893, 19.409], [-2.161, 4.959, 19.452], [1.768, 3.608, 19.479], [-0.575, 3.163, 20.355], [-4.518, 4.525, 20.36], [2.555, 5.871, 20.364], [-1.379, 7.233, 20.294]]}}, {"contact_face": "(111)", "contact_strains_percent": [-4.8, -4.8], "area_angstrom2": 60.0, "formula": "Al34Ga29Mg29N63Rh24", "electron_barrier_eV": 2.07, "hole_barrier_eV": 2.12, "interface_energy_J_per_m2": 1.97, "rough_electron_barrier_at_the_opposite_face_eV": 1.31, "k_mesh": [4, 4, 1], "largest_force_eV_per_angstrom": 0.045, "relaxation_settled": true, "thickest_mixed_layer_angstrom": 2.2, "contact_atoms": 53, "contact_atoms_over_3.6_angstrom_from_the_semiconductors": 33, "structure_from_the_learned_potential": {"lattice_angstrom": [[6.291, 5.448, 0.0], [-7.864, 2.724, 0.0], [0.148, 1.168, 36.304]], "species": ["Rh", "Rh", "Rh", "Rh", "Mg", "Mg", "Mg", "Mg", "Rh", "Rh", "Ga", "Rh", "Mg", "Mg", "Mg", "N", "Al", "Al", "Al", "N", "Mg", "N", "N", "N", "Al", "N", "N", "Al", "Al", "Ga", "Ga", "Ga", "N", "N", "N", "N", "N", "N", "N", "Ga", "Ga", "Ga", "Ga", "Al", "Al", "Al", "Al", "Al", "Al", "Al", "N", "N", "N", "N", "N", "N", "N", "Ga", "Ga", "Ga", "Ga", "Ga", "Ga", "Ga", "N", "N", "N", "N", "N", "N", "N", "Al", "Al", "Al", "Al", "Al", "Al", "Al", "N", "N", "N", "N", "N", "N", "N", "Ga", "Ga", "Ga", "Ga", "Ga", "Ga", "Ga", "N", "N", "N", "N", "N", "N", "N", "Al", "Al", "Al", "Al", "Al", "Al", "Al", "N", "N", "N", "N", "N", "N", "N", "Ga", "Ga", "Ga", "Ga", "Ga", "Ga", "Ga", "N", "N", "N", "N", "N", "N", "N", "Al", "Al", "Al", "Al", "Al", "Al", "Al", "N", "N", "N", "N", "N", "N", "N", "Mg", "Mg", "Mg", "Mg", "Rh", "Mg", "Rh", "Rh", "Rh", "Rh", "Mg", "Mg", "Mg", "Mg", "Rh", "Rh", "Rh", "Rh", "Mg", "Mg", "Mg", "Mg", "Rh", "Rh", "Rh", "Rh", "Mg", "Mg", "Mg", "Mg", "Rh", "Rh", "Rh", "Rh", "Mg", "Mg", "Mg", "Mg"], "cartesian_positions_angstrom": [[4.51, 4.949, -15.249], [0.542, 6.321, -15.191], [-2.584, 3.626, -15.207], [1.31, 2.229, -15.123], [-0.262, 4.064, -14.186], [-4.157, 5.436, -14.262], [-3.33, 1.352, -14.409], [-7.347, 2.67, -14.221], [-1.08, 1.75, -13.105], [-1.722, 5.979, -12.903], [4.273, 4.931, -12.807], [-4.999, 3.11, -13.351], [0.976, 6.179, -12.632], [1.354, 2.23, -12.437], [-2.709, 3.656, -12.566], [-3.086, 3.633, -10.114], [-3.088, 5.549, -10.539], [-4.75, 2.808, -10.707], [-0.201, 5.385, -10.426], [3.188, 3.659, -9.855], [-0.013, -0.021, -10.686], [1.487, 6.329, -10.113], [0.007, 3.616, -9.836], [-6.206, 3.693, -9.912], [3.161, 5.462, -10.431], [-1.609, 6.305, -9.75], [-1.657, 0.923, -9.802], [1.615, 2.756, -9.59], [-1.433, 2.581, -10.539], [-1.587, 6.366, -7.868], [-6.298, 3.496, -7.934], [-1.564, 0.925, -7.913], [3.131, 5.482, -7.265], [1.58, 2.722, -7.461], [-1.623, 2.736, -7.259], [-1.59, 8.177, -7.229], [-3.127, 5.391, -7.247], [-4.685, 2.697, -7.326], [0.02, 5.487, -7.252], [-0.105, 3.69, -7.828], [1.57, 6.346, -8.006], [3.271, 3.689, -7.831], [-3.15, 3.624, -8.058], [-4.703, 2.72, -5.396], [-3.138, 5.424, -5.353], [-1.59, 2.724, -5.362], [0.012, 5.463, -5.354], [-0.003, 0.003, -5.346], [1.578, 2.717, -5.427], [3.136, 5.463, -5.361], [-6.28, 3.639, -4.849], [3.139, 3.629, -4.852], [-3.152, 3.622, -4.802], [-1.574, 6.352, -4.808], [-1.578, 0.909, -4.808], [0.01, 3.624, -4.853], [1.573, 6.367, -4.808], [-6.291, 3.632, -2.846], [3.145, 3.632, -2.846], [-3.145, 3.632, -2.846], [-1.573, 6.356, -2.846], [-1.573, 0.908, -2.846], [0.0, 3.632, -2.846], [1.573, 6.356, -2.846], [-4.718, 2.724, -2.178], [-3.145, 5.448, -2.178], [-1.573, 2.724, -2.178], [0.0, 5.448, -2.178], [0.0, 0.0, -2.178], [1.573, 2.724, -2.178], [3.145, 5.448, -2.178], [-4.718, 2.724, -0.286], [-3.145, 5.448, -0.286], [-1.573, 2.724, -0.286], [0.0, 5.448, -0.286], [0.0, 0.0, -0.286], [1.573, 2.724, -0.286], [3.145, 5.448, -0.286], [-6.291, 3.632, 0.286], [3.145, 3.632, 0.286], [-3.145, 3.632, 0.286], [-1.573, 6.356, 0.286], [-1.573, 0.908, 0.286], [0.0, 3.632, 0.286], [1.573, 6.356, 0.286], [-6.291, 3.632, 2.252], [3.145, 3.632, 2.252], [-3.145, 3.632, 2.252], [-1.573, 6.356, 2.252], [-1.573, 0.908, 2.252], [0.0, 3.632, 2.252], [1.573, 6.356, 2.252], [-4.718, 2.724, 2.919], [-3.145, 5.448, 2.919], [-1.573, 2.724, 2.919], [0.0, 5.448, 2.919], [0.0, 0.0, 2.919], [1.573, 2.724, 2.919], [3.145, 5.448, 2.919], [-4.715, 2.726, 4.81], [-3.143, 5.449, 4.808], [-1.573, 2.724, 4.808], [-0.001, 5.447, 4.81], [0.002, 0.002, 4.81], [1.571, 2.721, 4.812], [3.15, 5.45, 4.812], [-6.288, 3.626, 5.395], [3.144, 3.629, 5.381], [-3.143, 3.635, 5.395], [-1.574, 6.359, 5.391], [-1.568, 0.912, 5.397], [-0.005, 3.629, 5.391], [1.572, 6.357, 5.383], [3.138, 3.626, 7.33], [1.572, 6.356, 7.334], [-1.574, 6.369, 7.346], [-6.283, 3.615, 7.354], [-3.134, 3.642, 7.354], [-0.022, 3.622, 7.348], [-1.558, 0.924, 7.36], [1.563, 2.714, 7.994], [3.148, 5.445, 7.977], [-0.003, 5.445, 7.999], [-3.149, 5.466, 8.026], [-4.695, 2.719, 8.025], [-7.858, 2.725, 8.046], [-1.59, 2.732, 8.07], [3.186, 5.466, 9.832], [1.527, 2.698, 9.86], [-0.013, 5.432, 9.87], [-3.148, 5.544, 9.902], [-4.637, 2.699, 9.904], [-7.867, 2.732, 9.95], [-1.616, 2.715, 9.998], [-0.019, 3.621, 10.472], [3.086, 3.642, 10.522], [-1.589, 0.89, 10.506], [-6.226, 3.587, 10.541], [1.566, 6.326, 10.516], [-1.529, 6.347, 10.579], [-3.166, 3.738, 10.625], [-4.922, 4.584, 11.965], [1.984, 4.868, 12.023], [0.086, 7.248, 12.081], [-1.977, 4.756, 12.269], [0.27, 3.096, 12.474], [-1.56, 0.807, 12.599], [-3.504, 2.592, 13.554], [3.787, 3.791, 13.711], [0.842, 1.067, 13.824], [0.025, 5.244, 13.903], [-1.711, 7.003, 14.587], [-1.033, 2.922, 14.662], [2.368, 5.74, 14.724], [-4.768, 4.328, 14.834], [1.434, 3.414, 15.427], [-2.422, 4.801, 15.54], [-5.636, 2.018, 15.496], [-1.604, 0.653, 15.523], [3.812, 3.858, 16.487], [-0.066, 5.209, 16.562], [0.725, 1.157, 16.52], [-3.249, 2.498, 16.449], [-1.658, 7.038, 17.377], [2.29, 5.684, 17.43], [-4.79, 4.32, 17.465], [-0.885, 2.944, 17.397], [1.48, 3.413, 18.329], [-2.43, 4.779, 18.326], [-1.644, 0.673, 18.292], [-5.599, 2.039, 18.313], [3.847, 3.869, 19.286], [-0.081, 5.226, 19.293], [0.7, 1.139, 19.268], [-3.225, 2.486, 19.231], [-0.863, 2.966, 20.179], [-4.808, 4.321, 20.173], [2.261, 5.665, 20.196], [-1.642, 7.034, 20.179]]}, "structure_relaxed_in_r2scan": {"lattice_angstrom": [[6.291, 5.448, 0.0], [-7.864, 2.724, 0.0], [0.216, 1.163, 36.43]], "species": ["Rh", "Rh", "Rh", "Rh", "Mg", "Mg", "Mg", "Mg", "Rh", "Rh", "Ga", "Rh", "Mg", "Mg", "Mg", "N", "Al", "Al", "Al", "N", "Mg", "N", "N", "N", "Al", "N", "N", "Al", "Al", "Ga", "Ga", "Ga", "N", "N", "N", "N", "N", "N", "N", "Ga", "Ga", "Ga", "Ga", "Al", "Al", "Al", "Al", "Al", "Al", "Al", "N", "N", "N", "N", "N", "N", "N", "Ga", "Ga", "Ga", "Ga", "Ga", "Ga", "Ga", "N", "N", "N", "N", "N", "N", "N", "Al", "Al", "Al", "Al", "Al", "Al", "Al", "N", "N", "N", "N", "N", "N", "N", "Ga", "Ga", "Ga", "Ga", "Ga", "Ga", "Ga", "N", "N", "N", "N", "N", "N", "N", "Al", "Al", "Al", "Al", "Al", "Al", "Al", "N", "N", "N", "N", "N", "N", "N", "Ga", "Ga", "Ga", "Ga", "Ga", "Ga", "Ga", "N", "N", "N", "N", "N", "N", "N", "Al", "Al", "Al", "Al", "Al", "Al", "Al", "N", "N", "N", "N", "N", "N", "N", "Mg", "Mg", "Mg", "Mg", "Rh", "Mg", "Rh", "Rh", "Rh", "Rh", "Mg", "Mg", "Mg", "Mg", "Rh", "Rh", "Rh", "Rh", "Mg", "Mg", "Mg", "Mg", "Rh", "Rh", "Rh", "Rh", "Mg", "Mg", "Mg", "Mg", "Rh", "Rh", "Rh", "Rh", "Mg", "Mg", "Mg", "Mg"], "cartesian_positions_angstrom": [[4.402, 4.943, -15.316], [0.468, 6.322, -15.274], [-2.686, 3.631, -15.302], [1.23, 2.216, -15.259], [-0.37, 4.051, -14.317], [-4.247, 5.421, -14.339], [-3.41, 1.368, -14.493], [-7.438, 2.664, -14.309], [-1.198, 1.734, -13.119], [-1.751, 5.981, -12.917], [4.233, 4.899, -12.845], [-5.1, 3.089, -13.364], [0.945, 6.124, -12.699], [1.231, 2.233, -12.628], [-2.798, 3.671, -12.633], [-3.105, 3.631, -10.097], [-3.066, 5.536, -10.552], [-4.764, 2.796, -10.718], [-0.195, 5.406, -10.427], [3.196, 3.665, -9.861], [-0.018, -0.023, -10.689], [1.499, 6.338, -10.074], [-0.005, 3.619, -9.844], [-6.212, 3.67, -9.886], [3.159, 5.469, -10.438], [-1.608, 6.309, -9.736], [-1.662, 0.929, -9.812], [1.614, 2.75, -9.782], [-1.461, 2.592, -10.572], [-1.588, 6.368, -7.87], [-6.295, 3.53, -7.939], [-1.568, 0.922, -7.927], [3.129, 5.472, -7.262], [1.578, 2.722, -7.394], [-1.613, 2.74, -7.26], [-1.586, 8.183, -7.223], [-3.141, 5.398, -7.243], [-4.687, 2.702, -7.314], [0.022, 5.477, -7.249], [-0.078, 3.675, -7.86], [1.568, 6.352, -8.015], [3.24, 3.674, -7.864], [-3.146, 3.626, -8.064], [-4.705, 2.719, -5.402], [-3.145, 5.428, -5.362], [-1.589, 2.727, -5.373], [0.011, 5.459, -5.364], [-0.002, 0.006, -5.353], [1.574, 2.719, -5.426], [3.137, 5.459, -5.371], [-6.278, 3.638, -4.827], [3.138, 3.63, -4.827], [-3.152, 3.625, -4.793], [-1.574, 6.353, -4.8], [-1.578, 0.911, -4.799], [0.006, 3.627, -4.829], [1.574, 6.365, -4.798], [-6.291, 3.632, -2.846], [3.145, 3.632, -2.846], [-3.145, 3.632, -2.846], [-1.573, 6.356, -2.846], [-1.573, 0.908, -2.846], [0.0, 3.632, -2.846], [1.573, 6.356, -2.846], [-4.718, 2.724, -2.178], [-3.145, 5.448, -2.178], [-1.573, 2.724, -2.178], [0.0, 5.448, -2.178], [0.0, 0.0, -2.178], [1.573, 2.724, -2.178], [3.145, 5.448, -2.178], [-4.718, 2.724, -0.286], [-3.145, 5.448, -0.286], [-1.573, 2.724, -0.286], [0.0, 5.448, -0.286], [0.0, 0.0, -0.286], [1.573, 2.724, -0.286], [3.145, 5.448, -0.286], [-6.291, 3.632, 0.286], [3.145, 3.632, 0.286], [-3.145, 3.632, 0.286], [-1.573, 6.356, 0.286], [-1.573, 0.908, 0.286], [0.0, 3.632, 0.286], [1.573, 6.356, 0.286], [-6.291, 3.632, 2.252], [3.145, 3.632, 2.252], [-3.145, 3.632, 2.252], [-1.573, 6.356, 2.252], [-1.573, 0.908, 2.252], [0.0, 3.632, 2.252], [1.573, 6.356, 2.252], [-4.718, 2.724, 2.919], [-3.145, 5.448, 2.919], [-1.573, 2.724, 2.919], [0.0, 5.448, 2.919], [0.0, 0.0, 2.919], [1.573, 2.724, 2.919], [3.145, 5.448, 2.919], [-4.716, 2.724, 4.815], [-3.144, 5.449, 4.814], [-1.574, 2.724, 4.814], [-0.002, 5.447, 4.816], [0.001, 0.001, 4.815], [1.57, 2.72, 4.818], [3.149, 5.449, 4.817], [-6.288, 3.625, 5.388], [3.144, 3.63, 5.375], [-3.144, 3.635, 5.388], [-1.573, 6.359, 5.385], [-1.567, 0.912, 5.39], [-0.006, 3.63, 5.385], [1.572, 6.355, 5.377], [3.14, 3.627, 7.334], [1.573, 6.354, 7.336], [-1.572, 6.369, 7.35], [-6.282, 3.61, 7.356], [-3.134, 3.642, 7.357], [-0.024, 3.621, 7.352], [-1.559, 0.922, 7.363], [1.564, 2.711, 7.969], [3.148, 5.446, 7.968], [-0.002, 5.443, 7.985], [-3.146, 5.466, 8.007], [-4.694, 2.715, 8.011], [-7.858, 2.726, 8.035], [-1.591, 2.728, 8.054], [3.18, 5.464, 9.838], [1.53, 2.697, 9.842], [-0.017, 5.43, 9.872], [-3.144, 5.541, 9.897], [-4.641, 2.697, 9.903], [-7.866, 2.732, 9.956], [-1.617, 2.722, 9.998], [-0.012, 3.614, 10.433], [3.081, 3.638, 10.48], [-1.587, 0.892, 10.493], [-6.219, 3.59, 10.512], [1.563, 6.32, 10.508], [-1.53, 6.35, 10.561], [-3.168, 3.745, 10.588], [-4.95, 4.597, 11.967], [1.978, 4.826, 12.032], [0.092, 7.237, 12.101], [-2.018, 4.744, 12.319], [0.215, 3.078, 12.46], [-1.572, 0.82, 12.607], [-3.472, 2.595, 13.588], [3.783, 3.79, 13.756], [0.828, 1.08, 13.826], [0.03, 5.212, 13.887], [-1.7, 6.998, 14.604], [-1.022, 2.922, 14.697], [2.349, 5.739, 14.731], [-4.785, 4.327, 14.842], [1.433, 3.414, 15.492], [-2.442, 4.796, 15.555], [-5.654, 2.022, 15.498], [-1.62, 0.648, 15.514], [3.809, 3.856, 16.522], [-0.09, 5.214, 16.582], [0.699, 1.146, 16.545], [-3.262, 2.491, 16.473], [-1.678, 7.036, 17.413], [2.266, 5.675, 17.44], [-4.815, 4.31, 17.481], [-0.902, 2.94, 17.426], [1.46, 3.408, 18.345], [-2.458, 4.773, 18.35], [-1.674, 0.667, 18.304], [-5.619, 2.03, 18.331], [3.829, 3.87, 19.328], [-0.107, 5.22, 19.325], [0.67, 1.128, 19.302], [-3.252, 2.475, 19.257], [-0.897, 2.962, 20.218], [-4.828, 4.311, 20.212], [2.234, 5.66, 20.214], [-1.661, 7.029, 20.221]]}}], "notes_on_the_results": {"notes": ["in all of its cells the two crystals have mixed, so the interface isn't abrupt: the barrier there is that of the mixed layer found, and not of the contact's own crystal and face, and the interface energy includes the heat of that reaction, as far as this thin cell and short search let it go", "the search could add or remove atoms at the chemical potentials given, as if from a reservoir, and the interface energy includes what that gained; had the two crystals been their only source, with pure elements left over or the alloy's proportions shifted, the same cells would give 2.26 J/m², or less if those elements reacted in turn"]}, "run_times": ["structure search with the learned potential PET-MAD, 2 runs (179 to 180 atoms): 714 to 1,213 s each on 16 vCPUs (AMD EPYC).", "r²SCAN relaxation in our DFT code, 2 runs (179 to 180 atoms): 174 to 333 s each on 16 vCPUs (Intel Xeon).", "r²SCAN single point in our DFT code (180 atoms): 2,397 s on 16 vCPUs (Intel Xeon).", "r²SCAN single point in our DFT code (179 atoms): 570 s on 16 vCPUs (Intel Xeon)."]}